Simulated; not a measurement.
{"formula": "GaAl3N4", "space_group": "Pm", "property": "point defect", "of": {"defect": "N vacancy", "site": ["N", "1a", 0.8761, 0, 0.3403]}, "method": {"name": "DD-RSH-CAM supercell at one k-point, with the atoms held where r²SCAN left them after a search in PBEsol, and corrected for its size", "program": "VASP 6.6.1, with our DFT code for the band gap and the permittivities, and pydefect 0.10.1 for the correction", "known_error": "Seven anion vacancies' levels were 0.2 eV from measured ones on average."}, "notes": ["The remaining notes are on the crystal's structure and ground state.", "The gap in r²SCAN is typically 20 to 30% too narrow, by our tests."], "caution": "Some of these results are doubtful; see the notes after them.", "values": {"host_band_gap_eV": 5.7, "stable_charges": [3, 2, 1, 0, -1], "further_charges_may_be_stable": true, "transition_levels": [{"charges": "+3/+2", "above_valence_band_eV": 1.22, "below_conduction_band_eV": 4.48}, {"charges": "+2/+1", "above_valence_band_eV": 1.34, "below_conduction_band_eV": 4.35}, {"charges": "+1/0", "above_valence_band_eV": 4.55, "below_conduction_band_eV": 1.14}, {"charges": "0/-1", "above_valence_band_eV": 5.0, "below_conduction_band_eV": 0.7}]}, "structure": {"cell": {"a": 5.038, "b": 3.125, "c": 5.411, "beta": 90.04}, "sites": [["Ga", "1a", 0, 0, 0], ["Al", "1a", 0.4985, 0, 0.3346], ["Al", "1b", 0.4988, 0.5, 0.8313], ["Al", "1b", 0.9992, 0.5, 0.4989], ["N", "1a", 0.3888, 0, 0.9999], ["N", "1a", 0.8761, 0, 0.3403], ["N", "1b", 0.3768, 0.5, 0.4991], ["N", "1b", 0.8741, 0.5, 0.8255]], "relaxed_in": "r²SCAN", "starting_structure": "a calculated one from the Materials Project"}, "ground_state": {"method": "r²SCAN", "program": "our DFT code", "energy_above_hull_meV_per_atom": 4, "magnetic_order": "none"}, "notes_on_the_results": {"notes": ["Charges from +3 to −3 were calculated, in a supercell of 64 atoms whose images lie 9.7 Å apart. There, at one mean-value k-point, away from Γ, VASP relaxed 21 defect structures with PBEsol, and then, with r²SCAN, the best at each charge that the defect held. A relaxation stops, often at its first step in the second functional, once it is predicted to gain under 4 meV more in the first or 8 meV in the second, and that gain is counted. One that runs out of steps may have up to 50 meV left. The size correction (after Kumagai and Oba) uses a static permittivity of 8.1 to 9.4 by axis. Of three sites it is on the one that is lowest at a charge of +3, by 0.18 and 0.30 eV in PBEsol. Its other charges were started only there, and on another site its levels may differ. Of the four sites that N has, only three were calculated.", "VASP then ran DD-RSH-CAM on seven of the defect's structures and on the perfect cell, with the atoms held. Those are the states that were stable in r²SCAN or might become so, and the hybrid hasn't tested any other charge. The valence-band top is the perfect cell's highest level, moved by r²SCAN's step from its k-point to the true top, and the gap of 5.7 eV is DD-RSH-CAM's by our DFT code. DD-RSH-CAM's share of exact exchange falls from 100% at short range to 22% at long range, which is the inverse of the crystal's electronic permittivity, and is half way between at 0.3 Å.", "As the Fermi level rises through the gap, the defect's charge seems to go from +3 to +2, then +1, then 0, then −1. (+3/+2) lies 1.22 eV above the valence-band top and 4.48 eV below the conduction-band bottom. (+2/+1) lies 1.34 eV above the valence-band top and 4.35 eV below the conduction-band bottom. (+1/0) lies 4.55 eV above the valence-band top and 1.14 eV below the conduction-band bottom. (0/−1) lies 5.00 eV above the valence-band top and 0.70 eV below the conduction-band bottom.", "Counting from the valence-band top, the study from r²SCAN's energies, in HSE06's gap of 4.9 eV, has (+3/+2) at 0.66 eV; (+2/+1) at 0.82 eV; (+1/0) at 3.90 eV; (0/−1) at 4.47 eV. That puts (+3/+2) 4.27 eV, (+2/+1) 4.11 eV, (+1/0) 1.03 eV and (0/−1) 0.46 eV below HSE06's conduction-band bottom.", "At a charge of +3, its 3 nearest Al (at first 1.89 Å away) move about 0.5 Å outwards, and its nearest Ga (at first 1.94 Å away) moves about 0.4 Å outwards. At a charge of +2, with one unpaired electron and 31% of the atoms' spin on one Ga and one N, its 3 nearest Al (at first 1.89 Å away) move by 0.2 to 0.5 Å outwards, and its nearest Ga (at first 1.94 Å away) moves about 0.1 Å outwards. At a charge of +1, its 3 nearest Al (at first 1.89 Å away) move about 0.1 Å outwards, and its nearest Ga (at first 1.94 Å away) moves about 0.1 Å inwards. At a charge of 0, with one unpaired electron and 41% of the atoms' spin on one Ga and one Al, its 3 nearest Al (at first 1.89 Å away) move by under 0.05 Å on average, and its nearest Ga (at first 1.94 Å away) moves about 0.1 Å inwards. At a charge of −1, its 3 nearest Al (at first 1.89 Å away) move about 0.1 Å inwards, and its nearest Ga (at first 1.94 Å away) moves about 0.1 Å inwards.", "The study in r²SCAN has these doubts, which the hybrid hasn't tested. A separate search, for the crystal's neutral vacancies, which our DFT code relaxed from a learned potential's guesses, found this defect lower, with a formation energy at the valence-band top of 3.90 eV at a charge of 0, though perhaps on another site. So a stable charge or a level may be missing or wrong here.", "The charge +2 is stable by only 0.06 eV, which is within this method's error, so it may not be stable at all.", "Another form of this crystal is 3 meV per atom lower, so this one may be unstable to a distortion that this supercell can't hold."]}, "run_times": {"this_property": ["Our DFT code, r²SCAN DFPT permittivity and Born charges with their ground state (8 atoms, 108 k-points, further k-points of its own for the field's response): 5 s on 16 vCPUs (AMD EPYC).", "Our DFT code, RPA@r²SCAN dielectric matrix at one q-point with its ground state (8 atoms, 8 k-points, 765 empty bands, 150 eV screening cutoff): 8 s on 4 vCPUs (AMD EPYC).", "Our DFT code, DD-RSH-CAM single point (8 atoms, 72 k-points): 9 s on 16 vCPUs (AMD EPYC 9R45).", "Our DFT code, DD-RSH-CAM's screened stand-in single point with band energies (8 atoms, 72 k-points, bands at 2 k-points): 20 s on 16 vCPUs (AMD EPYC).", "Our DFT code, r²SCAN single point (8 atoms, 108 k-points): 5 s on 4 vCPUs (AMD EPYC 9R45).", "Our DFT code, HSE06 single point with band energies (8 atoms, 72 k-points, bands at 2 k-points): 32 s on 16 vCPUs (Intel Xeon).", "Our DFT code, r²SCAN single point with band energies (8 atoms, 216 k-points, bands at 4 k-points): 9 s on 4 vCPUs (Intel Xeon Platinum 8375C).", "Our DFT code, r²SCAN DFPT Γ-point phonons, permittivity and Born charges with their ground state (8 atoms, 108 k-points, further k-points of its own for the field's response): 11 s on 16 vCPUs (Intel Xeon).", "pydefect, finite-size charge corrections, 30 runs: 2 s each on 4 vCPUs, summing to 60 s.", "Its runs, timed or not, include those on the perfect crystal, and the semilocal search for the defect's structures."]}}